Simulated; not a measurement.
{"formula": "Pt2B", "space_group": "P6_3/mmc", "property": "relaxed structure and ground state", "method": {"name": "r²SCAN0", "program": "dft", "in_general": "The crystal is relaxed with density functional theory in a plane-wave PAW code, using r²SCAN0, a hybrid of r²SCAN with a quarter of exact exchange, with spin. DFT starts from a learned potential's guess (PET-MAD or PET-OMat) where that lies near the starting structure, and from the starting structure too where the guess goes far. A few collinear magnetic orders are tried wherever a moment survives, and the relaxation keeps the starting symmetry unless such an order lowers it. All this is at 0 K, for perfectly ordered crystals, without zero-point energy, spin–orbit coupling, a Hubbard U or long-range dispersion forces. Here r²SCAN relaxes each crystal first and searches its magnetic orders. r²SCAN0 then relaxes it again on a coarser k-mesh, and its energy is corrected to the usual mesh by the change that r²SCAN shows between the two. In HSE06, where we tested it, that leaves an error of about 2 meV per atom in an insulator, and up to 20 in a metal. Where both functionals give a crystal no moments and a gap of over 0.15 eV, and r²SCAN shows that the coarser mesh displaces its structure, that is corrected in the same way."}, "notes": ["r²SCAN0 began from r²SCAN's result, and ran on a coarser k-mesh. Its energy is corrected to the usual mesh by the change that r²SCAN shows between the two, which in a metal leaves it uncertain by 5 to 20 meV per atom."], "structure": {"cell": {"a": 2.904, "c": 10.313}, "sites": [["Pt", "4f", "1/3", "2/3", 0.6163], ["B", "2c", "1/3", "2/3", 0.25]], "relaxed_in": "r²SCAN0", "starting_structure": "a calculated one from the Materials Project", "before_relaxation": {"space_group": "P6_3/mmc", "cell": {"a": 2.928, "c": 10.357}, "sites": [["Pt", "4f", "1/3", "2/3", 0.6162], ["B", "2c", "1/3", "2/3", 0.25]]}}, "values": {"volume_Å3_per_atom": 12.55, "density_g_per_cm3": 17.69, "formation_energy_eV_per_atom": -0.272, "band_gap_eV": 0.0, "magnetic_order": "ferromagnetic", "net_spin_moment_μB_per_formula_unit": 0.26, "largest_atomic_spin_moment_μB": 0.08}, "notes_on_the_results": {"notes": ["Relaxed Pt₂B: space group P6_3/mmc, 6 atoms in the primitive cell, 12.55 Å³ per atom, 17.69 g/cm³", "Neighbours: Pt has 3 B at 2.17 Å and 10 Pt (1 at 2.76, 6 at 2.90 and 3 at 2.93 Å). B has 6 Pt at 2.17 Å [BPt₆ trigonal prism].", "Formation energy: −0.272 eV per atom, from fcc Pt (space group Fm-3m, ferromagnetic in the lowest state that our search found in r²SCAN0, unlike the real metal) and α-rhombohedral B (space group R-3m).", "Magnetism: ferromagnetic, with a net moment of 0.26 μB per formula unit (μ₀M = 0.080 T). The moments within atomic spheres, whose radii are about 0.4 of each atom's shortest bond and so grow with it, are Pt 0.08, B 0.05 μB. r²SCAN gives smaller moments or none. These came from a start with parallel high spins in r²SCAN0, which ended 6 meV per atom below its run from r²SCAN's state, before any atom moved. Opposed spins of that size weren't tried, so they may lie lower.", "The d or f electrons can settle in several states. Started with a U on them, they end 5 meV per atom lower than from the usual start, before r²SCAN0 moves any atom, and that state is given. The U itself isn't in the result. In a metal so small a difference may come from the coarse k-mesh, so the other state may be the lower.", "r²SCAN had relaxed the crystal to 12.79 Å³ per atom.", "Band gap (r²SCAN0): none, so it is a metal."], "on_the_method": {"caveats": ["This is the hexagonal structure that was first published. A later study finds Pt₂B to be monoclinic."]}}, "run_times": {"this_calculation": ["r²SCAN single point, 11 runs (6 atoms): from 4 s (243 k-points) to 17 s (1,445 k-points, spin-polarised) on 4 vCPUs, summing to 94 s.", "r²SCAN relaxation, 2 runs (6 atoms): 13 s (676 k-points, 6 steps) and 16 s (1,445 k-points, 4 steps) on 4 vCPUs (Intel Xeon Platinum 8488C).", "r²SCAN0 single point, 3 runs (6 atoms, 243 k-points): from 36 s to 3.2 min (spin-polarised) on 16 vCPUs, summing to 5.2 min.", "r²SCAN0 relaxation, 2 runs (6 atoms, 243 k-points): 3.4 min (spin-polarised, 5 steps) and 5.2 min (6 steps) on 16 vCPUs.", "Together these used 3.8 vCPU-hours."]}}